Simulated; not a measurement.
{"formula": "Pd5Sn", "space_group": "Cmme", "property": "orbital make-up of the electronic states", "method": {"name": "r²SCAN, with Löwdin's projections of the states", "program": "our DFT code", "known_error": "In our tests on 61 crystals, our DFT code and VASP agreed within 0.05 eV on a centre and 1 point on a share nine times in ten, but another choice of orbitals often changes a share by 10 to 60% of itself, and typically moves a centre by 0.1 eV, or by 0.3 for an early metal's d and 0.7 for a metal's p."}, "notes": ["Our DFT code projects the states on free atoms' orbitals, made orthogonal by Löwdin's method, and our own script averages over energy, so counts and shares are approximate.", "A shell's centre is the mean energy of the middle 80% of its filled states, over all its element's atoms, and its marks are the means around their 10% and 90% points. Its count includes its share of the bonds, so a formally empty shell has one too.", "Energies are from the Fermi level, and states are counted down to −12 eV, or −17 for Sn 5s and Sn 5p. A shell may have gaps between its marks, so its centre is a mean and needn't be a level. Weight in a distant band can pull a mark far out, and the centre too.", "Densities of states are of both spins, and are converged to about 5%, except beside narrow peaks and in dips. Those at the Fermi level are averaged over about 0.1 eV, so beside a steep edge they take in its tail.", "The rest of the states lies in shells that aren't named, such as most elements' outer s, or in no orbital, as between the atoms. Most metals' empty p shells aren't projected on, so their neighbours' counts and shares take in part of that weight.", "These states are calculated without spin–orbit coupling, which would split Sn 5p."], "structure": {"cell": {"a": 5.687, "b": 7.662, "c": 8.607}, "sites": [["Pd", "4a", 0.25, 0, 0], ["Pd", "4g", 0, 0.25, 0.1687], ["Pd", "4g", 0, 0.25, 0.4987], ["Pd", "8l", 0.25, 0, 0.3345], ["Sn", "4g", 0, 0.25, 0.8267]], "relaxed_in": "r²SCAN", "starting_structure": "a calculated one, made by putting other elements into a structure from the Materials Project or the Crystallography Open Database and relaxing it with the learned potential PET-OMat"}, "values": {"filled_shells": {"Pd 4d": {"electrons_per_atom": 9.4, "centre_eV": -2.57, "lower_mark_eV": -4.6, "upper_mark_eV": -0.6}, "Sn 5s": {"electrons_per_atom": 1.3, "centre_eV": -8.11, "lower_mark_eV": -9.4, "upper_mark_eV": -2.0}, "Sn 5p": {"electrons_per_atom": 2.5, "centre_eV": -4.13, "lower_mark_eV": -5.7, "upper_mark_eV": -1.3}}, "states_at_the_fermi_level_per_eV_per_atom": 0.48, "mean_states_per_eV_per_atom_in_ranges_from_the_fermi_level": {"−1.5 to 0 eV": 1.45, "−0.3 to 0 eV": 0.97, "0 to 0.3 eV": 0.37, "0 to 1.5 eV": 0.34}, "shares_at_the_fermi_level_percent": {"Pd 4d": 80, "Sn 5p": 8, "Sn 5s": 3, "the rest": 9}, "states_at_the_fermi_level_per_eV_per_atom_of_its_element": {"Pd 4d": 0.45, "Sn 5s": 0.088, "Sn 5p": 0.23}}, "ground_state": {"method": "r²SCAN", "program": "our DFT code", "energy_above_hull_meV_per_atom": 0, "magnetic_order": "none"}, "notes_on_the_results": {"notes": ["Within 1.5 eV of the Fermi level the density of states, per eV and atom and averaged over about 0.1 eV, is highest (1.81) at −0.80 eV. Within 1.5 eV of the Fermi level it is lowest (0.32) at +0.65 eV."]}, "run_times": {"this_property": ["Our DFT code, r²SCAN single point with density of states (12 atoms, 256 k-points, 1,800-point k-mesh for the density of states): 42 s on 16 vCPUs (AMD EPYC)."]}}